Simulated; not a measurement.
{"formula": "VOF", "space_group": "Ama2", "property": "magnetic ordering temperature, exchange couplings and magnons", "method": {"name": "r²SCAN linear response, with a classical Monte Carlo", "program": "The DFT code and UppASD 6.0.2", "known_error": "On insulators it came within a fifth of the measured ordering temperature for 10 of 16 in our first test, but within a quarter for only 3 of 11 in a second, where it gave 0.5 to 5 times the measured one."}, "notes": ["The spins are turned slightly, with all the electrons free to relax, and the energy is mapped on E = −Σ J e·e over pairs of unit vectors, so a positive J favours parallel spins.", "The response is on a k-mesh of 432 points, with 252 empty bands and a smearing of 0.1 eV.", "The response leaves out the U with which the crystal was relaxed.", "The Curie–Weiss temperature is much rougher than an ordering temperature, and can have the wrong sign where couplings compete.", "An element's sites are numbered as they come in the structure.", "The remaining notes are on the crystal's structure and ground state.", "In our tests on oxides, the gap in r²SCAN with a U missed measured ones by 0.5 eV on average, and was about as often too wide as too narrow.", "r²SCAN+U can choose the wrong magnetic order, or give one to a crystal that really has none."], "values": {"curie_temperature_K": null}, "structure": {"cell": {"a": 12.301, "b": 6.564, "c": 6.537}, "sites": [["V", "4a", 0, 0, 0], ["V", "4b", 0.25, 0.0073, 0.0604], ["V", "8c", 0.1244, 0.4687, 0.0302], ["O", "4a", 0, 0, 0.7125], ["O", "4b", 0.25, 0.4923, 0.8461], ["O", "8c", 0.1243, 0.1829, 0.0295], ["F", "4a", 0, 0, 0.3208], ["F", "4b", 0.25, 0.4757, 0.2415], ["F", "8c", 0.1255, 0.2905, 0.5286]], "relaxed_in": "r²SCAN+U (U = 1 eV on V)", "starting_structure": "a calculated one from the Alexandria database"}, "ground_state": {"method": "r²SCAN+U", "program": "dft", "energy_above_hull_meV_per_atom": 8, "magnetic_order": "ferromagnetic"}, "notes_on_the_results": {"notes": ["Since this calculation closes the gap, none of the figures below is given as a value.", "In this calculation it is a metal, although the ground state has a gap, so what follows are a metal's couplings and may be far from the insulator's. Its spins are V1 2.01, V2 1.92 and V3 2.03 μB, with what they induce around them.", "The chief couplings in meV, each with the first atom's number of such neighbours: V3–V3 +5.1 (1 at 3.09 Å), +2.4 (1 at 3.09 Å); V1–V2 +7.2 (2 at 3.10 Å); V2–V3 +32.1 (2 at 3.41 Å), +19.3 (2 at 3.45 Å), +3.4 (2 at 3.80 Å); V1–V3 +17.6 (4 at 3.44 Å), +2.8 (2 at 3.79 Å).", "All of one atom's couplings add up to: V1 +96.0, V2 +128, V3 +105 meV. The model fades them out between 7 and 14 Å, and each sum is of the faded ones, though the chief couplings are given whole.", "In the model this order is stable against every small turn, so no spiral, canting or other order lies lower.", "In a classical Monte Carlo (UppASD) it orders at 290 K, against 424 K in mean field. The Curie–Weiss temperature is +417 K.", "Magnons, by UppASD's linear spin-wave theory without anisotropy: their band is 203 meV wide, and the stiffness D of ħω = Dq² is 178 meV Å². That is an exchange stiffness A of 4.3 pJ/m. The higher magnons would be broadened by the electrons' spin flips.", "The remaining notes are on the crystal's structure and ground state.", "The crystal lies 8 meV per atom above another structure of this formula, one from our own calculations in space group Pmn2_1."]}, "run_times": {"this_property": ["r²SCAN single point (24 atoms, 64 k-points, spin-polarised, light settings): 50 s on 4 vCPUs (AMD EPYC).", "r²SCAN single point with exchange couplings (24 atoms, 432 k-points, spin-polarised): 72 min on 32 vCPUs (AMD EPYC).", "UppASD, classical Heisenberg Monte Carlo temperature scan with the model's ground state and spin waves (8 spins and 1,404 couplings per cell, supercells of some thousands of spins): 19 s on 16 vCPUs (Intel Xeon).", "Together these used 39 vCPU-hours."]}}